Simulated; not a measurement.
{"formula": "LaCeCu2Ge2", "space_group": "P-3m1", "property": "electric field gradients and quadrupole couplings", "method": {"name": "r²SCAN", "program": "dft", "known_error": "In our tests on 74 crystals, none a known magnet or with a U, 83 quadrupole couplings lay typically 10% from the measured ones, but small ones can be far off, and in four salts with nearly degenerate d orbitals Fe's Mössbauer splittings were mostly 1.6 to 3 times too large."}, "notes": ["The gradients are for atoms at rest. Vzz is the tensor's principal value of largest size. A coupling is the size of eQVzz/h, for the isotope's tabulated quadrupole moment Q (Stone, IAEA, INDC(NDS)-0833, 2021).", "Spin–orbit coupling is left out, which can move the gradients at and beside Ce. In our tests it moved some heavy elements' by next to nothing, and Bi's in Bi₂Se₃ by over half.", "The gradients are those of the magnetic state, whose order, uneven filling of the orbitals or slight distortion can give a site a gradient or an asymmetry that the structure's symmetry forbids. Where it makes a site's atoms differ, the largest is given. An NQR line leaves out the hyperfine field of that order, which would split it.", "The remaining notes are on the crystal's structure and ground state.", "r²SCAN leaves the 4f electron of trivalent Ce at the Fermi level, which can make an insulator a metal. A partly filled 4f shell has several states in r²SCAN, and a calculation can end in one that is up to 0.1 eV per atom above the lowest.", "r²SCAN can give a metal moments that are too large, or that the real one lacks, and can choose the wrong order."], "caution": "Some of these results are doubtful; see the notes after them.", "values": {"sites": {"La": {"Vzz_1e21_V_per_m2": -3.33, "asymmetry": 0.0, "isotope": "139La", "quadrupole_coupling_size_MHz": 16.6, "highest_NQR_line_MHz": 3.55}, "Ce": {"Vzz_1e21_V_per_m2": null}, "Cu": {"Vzz_1e21_V_per_m2": 8.52, "asymmetry": 0.0, "Vzz_axis": "along c", "isotope": "63Cu", "quadrupole_coupling_size_MHz": 45.3, "highest_NQR_line_MHz": 22.7}, "Ge": {"Vzz_1e21_V_per_m2": -2.37, "asymmetry": 0.0, "isotope": "73Ge", "quadrupole_coupling_size_MHz": 11.2, "highest_NQR_line_MHz": 1.87}}}, "structure": {"cell": {"a": 4.284, "c": 8.152}, "sites": [["La", "1a", 0, 0, 0], ["Ce", "1b", 0, 0, 0.5], ["Cu", "2d", "1/3", "2/3", 0.2574], ["Ge", "2d", "1/3", "2/3", 0.7458]], "relaxed_in": "r²SCAN", "starting_structure": "a calculated one from the Open Quantum Materials Database"}, "ground_state": {"method": "r²SCAN", "program": "dft", "energy_above_hull_meV_per_atom": 0, "magnetic_order": "ferromagnetic", "kind_of_order_is_decided_in_this_method": false}, "notes_on_the_results": {"notes": ["In 10²¹ V/m², Vzz comes out as −1.09 (asymmetry 0.00) at Ce. That isn't given as a value, since the f shell may be partly filled, and this calculation can't be relied on for which of its orbitals are filled.", "By Löwdin's projections, Cu's d orbitals hold 9.70 electrons, and dxy + dx²−y² − (dxz + dyz)/2 − dz² is −0.04, with z along the axis of Vzz. These counts move charge from anions to cations, so they compare only between sites with like neighbours, and to about 0.03 electron. A positive imbalance makes Vzz more positive, but uneven p orbitals, which aren't counted, often outweigh it.", "At La and Ge, a coarser mesh of k-points may change the gradient by up to a quarter, or by 0.04 × 10²¹ V/m² where it is small.", "The remaining notes are on the crystal's structure and ground state.", "The magnetic order is undecided, since the lowest states are too close to rank with confidence."]}, "run_times": {"this_property": ["r²SCAN single point with electric field gradients, 2 runs (6 atoms, spin-polarised): 2.7 min (3,630 k-points) and 6.2 min (1,800 k-points) on 16 vCPUs (Intel Xeon).", "r²SCAN single point (6 atoms, 900 k-points, spin-polarised): 2.9 min on 4 vCPUs (Intel Xeon).", "Together these used 2.6 vCPU-hours."]}}